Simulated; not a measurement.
{"formula": "SnGe2F8", "space_group": "C2/m", "property": "relaxed structure and formation energy", "method": {"name": "r²SCAN+rVV10", "program": "dft", "known_error": "On layered crystals in our tests, it missed measured formation enthalpies by 0.08 eV per atom and volumes by 1.9% on average; but in 131 F-rich crystals, r²SCAN+rVV10, mostly without a U, made every volume smaller than the measured one, by 6% on average. Its competing phases and elements may have used any of our builds. Put on one zero, their energies agreed within 0.13 meV per atom in nine of ten, but about one magnetic run in fifty ended in another state."}, "notes": ["A learned potential took the relaxation's first steps, and DFT finished it. No distortion of lower symmetry was looked for, except any that an order of spins or orbitals brings, so the crystal may be unstable against one.", "The values with spin–orbit coupling rest on a further run, with no atom moved. All the others leave it out.", "The hull is built from a list of measured and predicted phases of these elements, in the same method. Most of those were relaxed by a learned potential and then loosely by DFT, which in a few left the potential's cell as it was.", "A label such as F1 counts that element's sites, in the structure's order.", "The formation energy is relative to grey Sn, diamond Ge and F₂ molecules.", "Our list of phases has no other structure of this formula, so none was compared.", "The gap of a halide in r²SCAN+rVV10 is typically 25 to 35% too narrow, by our tests."], "caution": "Some of these results are doubtful; see the notes after them.", "values": {"formation_energy_eV_per_atom": -2.43, "energy_above_hull_meV_per_atom": 88, "cohesive_energy_eV_per_atom": 4.13, "band_gap_eV": 3.84, "gap_is_direct": false, "least_direct_gap_eV": 3.94, "density_g_per_cm3": 4.25, "volume_Å3_per_atom": 14.77, "magnetic_order": "none", "formation_energy_with_spin_orbit_eV_per_atom": -2.426, "band_gap_with_spin_orbit_eV": 3.84, "least_direct_gap_with_spin_orbit_eV": 3.94, "dimensions_of_bonding": 2, "is_polar": false, "nearest_neighbours_Å": {"Ge–F": 1.84, "Sn–F": 1.97}, "neighbours": {"Sn": "6 F (4 at 1.97 and 2 at 1.99 Å) [SnF₆ octahedron]", "Ge": "5 F (1 at 1.84 and 4 at 2.11 to 2.32 Å)", "F1": "1 Sn at 1.99 Å and 1 Ge at 2.11 Å (Sn–F–Ge 142°)", "F2": "2 Ge at 1.84 and 2.32 Å (108° apart)", "F3": "1 Sn at 1.97 Å and 1 Ge at 2.22 Å (Sn–F–Ge 142°)"}, "shortest_distances_of_other_pairs_Å": {"Ge–Ge": 3.37, "Sn–Ge": 3.88}, "lowest_mixture_of_other_formulas": [{"formula": "SnGeF6", "space_group": "C2/c", "share_of_atoms": 0.727, "formation_energy_eV_per_atom": -2.628, "structure_is_from": "Alexandria"}, {"formula": "Ge3F8", "space_group": "P2_1/c", "share_of_atoms": 0.25, "formation_energy_eV_per_atom": -2.425, "structure_is_from": "the Materials Project"}, {"formula": "Ge", "share_of_atoms": 0.023}], "energy_above_that_mixture_meV_per_atom": 88}, "structure": {"cell": {"a": 9.178, "b": 7.176, "c": 5.093, "beta": 104.31}, "sites": [["Sn", "2a", 0, 0, 0], ["Ge", "4i", 0.3565, 0, 0.7203], ["F", "4i", 0.1292, 0, 0.738], ["F", "4i", 0.3864, 0, 0.0905], ["F", "8j", 0.1273, 0.1941, 0.218]], "relaxed_in": "r²SCAN+rVV10", "before_relaxation": {"source": "a calculated one from the Alexandria database", "space_group": "C2/m", "cell": {"a": 9.743, "b": 7.332, "c": 5.259, "beta": 106.63}, "sites": [["Sn", "2a", 0, 0, 0], ["Ge", "4i", 0.353, 0, 0.7397], ["F", "4i", 0.1315, 0, 0.766], ["F", "4i", 0.4024, 0, 0.117], ["F", "8j", 0.1222, 0.1941, 0.2267]]}}, "notes_on_the_results": {"notes": ["In a separate calculation of its elastic constants at 0 K, a strain lowered the structure's energy, so it came out mechanically unstable. These values are for it undistorted.", "Through its 6 F, Sn shares corners with 6 Ge. Through its 5 F, Ge shares an edge with 1 Ge, and corners with 3 Sn.", "The strongest bonds, judged by their lengths, form layers, and the shortest contact between those is F–F at 2.94 Å.", "No moments survive from a start with parallel spins.", "The band gap is indirect, from a point near k = (0.27, 0.5, −0.33) to the zone-boundary point k = (0.5, 0.5, 0). The least direct gap lies at a point near k = (0.01, 0.5, 0.01). Here k is in the reciprocal axes of the conventional cell."]}, "run_times": {"relaxation_and_ground_state": ["The learned potential PET-MAD, first guess at the structure, which DFT may not use (11 atoms): 13 s on 4 vCPUs (Intel Xeon).", "r²SCAN+rVV10 single point, 2 runs (11 atoms): 6 s (45 k-points) and 14 s (60 k-points, spin-polarised) on 4 vCPUs (AMD EPYC).", "r²SCAN+rVV10 relaxation, 2 runs (11 atoms): 10 s (256 k-points, 2 steps) and 13 s (60 k-points, 11 steps) on 16 vCPUs (AMD EPYC).", "r²SCAN+rVV10 single point with band energies (11 atoms, 60 k-points, bands at 118 k-points): 11 s on 16 vCPUs (AMD EPYC).", "r²SCAN+rVV10 single point with band energies, 2 runs (11 atoms, 60 k-points): 8 s (bands at 15 k-points) and 10 s (bands at 38 k-points) on 4 vCPUs (AMD EPYC).", "r²SCAN+rVV10+SOC single point with band energies (11 atoms, 45 k-points, bands at 14 k-points): 9 s on 16 vCPUs (AMD EPYC).", "Together these used 15 vCPU-minutes."]}}